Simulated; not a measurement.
{"formula": "InPO3", "space_group": "P-42_1c", "property": "electric field gradients and quadrupole couplings", "method": {"name": "r²SCAN+rVV10", "program": "dft", "known_error": "In our tests on 74 crystals, 83 quadrupole couplings of various elements lay typically 10% from the measured ones, and within 25% four times in five, though small ones can be far off."}, "notes": ["The gradients are for atoms at rest. Vzz is the tensor's principal value of largest size. A coupling is the size of eQVzz/h, for the isotope's tabulated quadrupole moment Q (Stone, IAEA, INDC(NDS)-0833, 2021). A site's number counts its element's sites in the structure's order.", "Spin–orbit coupling is left out, which can move the gradients at and beside In. In our tests it moved some heavy elements' by next to nothing, and Bi's in Bi₂Se₃ by over half.", "The remaining notes are on the crystal's structure and ground state.", "The gap of an oxide of Zn, Cd, In or tetravalent Sn in r²SCAN+rVV10 is often half the real one."], "caution": "Some of these results are doubtful; see the notes after them.", "values": {"sites": {"In1": {"Vzz_1e21_V_per_m2": 2.27, "asymmetry": 0.99, "isotope": "115In", "quadrupole_coupling_size_MHz": 42.4, "highest_NQR_line_MHz": 6.47}, "In2": {"Vzz_1e21_V_per_m2": -8.44, "asymmetry": 0.41, "Vzz_axis": "along c", "isotope": "115In", "quadrupole_coupling_size_MHz": 158, "highest_NQR_line_MHz": 25.9}, "P": {"Vzz_1e21_V_per_m2": -7.73, "asymmetry": 0.64}, "O1": {"Vzz_1e21_V_per_m2": 12.9, "asymmetry": 0.42, "isotope": "17O", "quadrupole_coupling_size_MHz": 7.95, "highest_NQR_line_MHz": 2.31}, "O2": {"Vzz_1e21_V_per_m2": 7.9, "asymmetry": 0.28, "isotope": "17O", "quadrupole_coupling_size_MHz": 4.89, "highest_NQR_line_MHz": 1.45}, "O3": {"Vzz_1e21_V_per_m2": 7.73, "asymmetry": 0.07, "isotope": "17O", "quadrupole_coupling_size_MHz": 4.79, "highest_NQR_line_MHz": 1.43}}}, "structure": {"cell": {"a": 7.487, "c": 11.159}, "sites": [["In", "4c", 0, 0, 0.1682], ["In", "4d", 0, 0.5, 0.2115], ["P", "8e", 0.1529, 0.2223, 0.4709], ["O", "8e", 0.0563, 0.8059, 0.4417], ["O", "8e", 0.1128, 0.3181, 0.0435], ["O", "8e", 0.2007, 0.7539, 0.6463]], "relaxed_in": "r²SCAN+rVV10", "starting_structure": "a calculated one from the Alexandria database"}, "ground_state": {"method": "r²SCAN+rVV10", "program": "dft", "energy_above_hull_meV_per_atom": 182, "magnetic_order": "none"}, "notes_on_the_results": {"notes": ["By Löwdin's projections, In1's p orbital along the axis of Vzz holds 0.18 electrons, and the two across it 0.22 each on average; In2's p orbital along the axis of Vzz holds 0.36 electrons, and the two across it 0.24 each on average. These counts move charge from anions to cations, so they compare only between sites with like neighbours, and to about 0.03 electron. In our tests an imbalance of under 0.2 electron followed the gradient poorly.", "Where the asymmetry is near 1, Vzz's sign and axis say little.", "The remaining notes are on the crystal's structure and ground state.", "The crystal's strongest bonds, judged by their lengths, formed layers before its relaxation, and now form a three-dimensional network."]}, "run_times": {"this_property": ["r²SCAN+rVV10 single point with electric field gradients (40 atoms, 64 k-points): 20 s on 16 vCPUs (AMD EPYC).", "r²SCAN+rVV10 single point (40 atoms, 64 k-points): 29 s on 16 vCPUs (AMD EPYC).", "Together these used 13 vCPU-minutes."]}}